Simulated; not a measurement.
{"formula": "ScMnCu4Ga2", "space_group": "P4/mmm", "property": "relaxed structure and formation energy", "method": {"name": "r²SCAN", "program": "dft", "known_error": "On magnetic metals in our tests, it missed measured formation enthalpies by 0.08 eV per atom and volumes by 2% on average. Its competing phases and elements may have used any of our builds. Put on one zero, their energies agreed within 0.13 meV per atom in nine of ten, but about one magnetic run in fifty ended in another state."}, "notes": ["A learned potential took the relaxation's first steps, and DFT finished it. No distortion of lower symmetry was looked for, except any that an order of spins or orbitals brings, so the crystal may be unstable against one.", "The hull is built from a list of measured and predicted phases of these elements, in the same method. Most of those were relaxed by a learned potential and then loosely by DFT, which in a few left the potential's cell as it was.", "In our tests the cohesive energies of 22 transition metals missed by 0.4 eV per atom on average, and a compound carries its elements' errors in proportion.", "The states at the Fermi level are averaged over about 0.1 eV.", "A label such as Ga1 counts that element's sites, in the structure's order.", "Our list of phases has no other structure of this formula, so none was compared.", "r²SCAN can give a metal moments that are too large, or that the real one lacks, and can choose the wrong order."], "values": {"formation_energy_eV_per_atom": -0.246, "energy_above_hull_meV_per_atom": 58, "cohesive_energy_eV_per_atom": 3.81, "band_gap_eV": 0.0, "states_at_fermi_level_per_eV_per_atom": 0.29, "unenhanced_sommerfeld_coefficient_mJ_per_K2_per_mol_of_atoms": 0.67, "density_g_per_cm3": 7.45, "volume_Å3_per_atom": 13.75, "magnetic_order": "ferromagnetic", "kind_of_order_is_decided_in_this_method": true, "net_moment_μB_per_formula_unit": 3.88, "dimensions_of_bonding": 3, "is_polar": false, "nearest_neighbours_Å": {"Cu–Ga": 2.57, "Mn–Cu": 2.57, "Sc–Cu": 2.66}, "neighbours": {"Sc": "8 Cu at 2.66 Å and 6 Ga (2 at 3.01 and 4 at 3.02 Å)", "Mn": "8 Cu at 2.57 Å and 6 Ga (2 at 3.01 and 4 at 3.02 Å)", "Cu": "2 Mn at 2.57 Å, 4 Ga (2 at 2.57 and 2 at 2.66 Å), 2 Sc at 2.66 Å and 5 Cu (1 at 2.84 and 4 at 3.02 Å)", "Ga1": "8 Cu at 2.57 Å, 2 Sc at 3.01 Å and 4 Mn at 3.02 Å", "Ga2": "8 Cu at 2.66 Å, 2 Mn at 3.01 Å and 4 Sc at 3.02 Å"}, "lowest_mixture_of_other_formulas": [{"formula": "Sc3Cu8Ga4", "space_group": "Fm-3m", "share_of_atoms": 0.417, "formation_energy_eV_per_atom": -0.37, "structure_is_by_analogy": true}, {"formula": "Mn2Cu3Ga", "space_group": "R-3m", "share_of_atoms": 0.375, "formation_energy_eV_per_atom": -0.174, "structure_is_from": "the Materials Project"}, {"formula": "Sc2CuGa3", "space_group": "P3m1", "share_of_atoms": 0.125, "formation_energy_eV_per_atom": -0.629, "structure_is_by_analogy": true}, {"formula": "Cu5Ga", "space_group": "P-62m", "share_of_atoms": 0.083, "formation_energy_eV_per_atom": -0.075, "structure_is_by_analogy": true}], "energy_above_that_mixture_meV_per_atom": 58}, "structure": {"cell": {"a": 4.274, "c": 6.02}, "sites": [["Sc", "1a", 0, 0, 0], ["Mn", "1d", 0.5, 0.5, 0.5], ["Cu", "4i", 0, 0.5, 0.2643], ["Ga", "1b", 0, 0, 0.5], ["Ga", "1c", 0.5, 0.5, 0]], "relaxed_in": "r²SCAN", "before_relaxation": {"source": "a calculated one from the Open Quantum Materials Database", "space_group": "P4/mmm", "cell": {"a": 4.298, "c": 6.003}, "sites": [["Sc", "1a", 0, 0, 0], ["Mn", "1d", 0.5, 0.5, 0.5], ["Cu", "4i", 0, 0.5, 0.2642], ["Ga", "1b", 0, 0, 0.5], ["Ga", "1c", 0.5, 0.5, 0]]}}, "notes_on_the_results": {"notes": ["The formation energy is relative to hcp Sc (ferromagnetic in r²SCAN, unlike the real metal; the moments lower that metal by about 40 meV per Sc atom), antiferromagnetic δ-Mn (lower in r²SCAN than its usual form), fcc Cu and α-Ga."]}, "run_times": {"relaxation_and_ground_state": ["The learned potential PET-OMat, first guess at the structure, which DFT may not use (8 atoms): 6 s on 4 vCPUs (AMD EPYC).", "r²SCAN single point, 8 runs (spin-polarised): from 8 s (8 atoms, 96 k-points) to 31 s (16 atoms, 128 k-points, light settings) on 4 vCPUs (AMD EPYC), summing to 2.8 min.", "r²SCAN single point, 3 runs (spin-polarised): from 11 s (16 atoms, 392 k-points) to 55 s (32 atoms, 256 k-points) on 16 vCPUs (AMD EPYC), summing to 84 s.", "r²SCAN relaxation, 4 runs (spin-polarised): from 11 s (8 atoms, 360 k-points, 5 steps) to 99 s (32 atoms, 256 k-points, 4 steps) on 16 vCPUs (AMD EPYC), summing to 2.5 min.", "r²SCAN single point with band energies (8 atoms, 768 k-points, bands at 193 k-points, spin-polarised): 15 s on 16 vCPUs (AMD EPYC).", "Together these used 79 vCPU-minutes."]}}